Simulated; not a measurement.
{"material": "amorphous Cu₅₇Y₄₃", "nominal_atomic_percent": {"Cu": 57.0, "Y": 43.0}, "how_its_cells_were_made": "The learned potential PET-MAD-S 1.6 cooled 6 melts of about 100 atoms (starting temperature 1500 to 1700 K) at 12 to 14 K/ps, with its pressure corrected to DFT's, to 45% of their starting temperature, and then to 300 K in a few ps. VASP, in r²SCAN at one k-point, without spin, then relaxed each glass's atoms and volume at 0 K. So fast a quench leaves more disorder than a real glass has, and the composition may really crystallise or unmix.", "cell": "Number 4 of 6. One cell's values scatter about the glass's.", "atoms_in_the_cell": {"Cu": 57, "Y": 43}, "structure": {"method": "A learned potential's quench, relaxed in r²SCAN by VASP.", "cubic_cell_side_angstrom": 12.624, "positions_angstrom": {"Cu": [[6.72, 9.83, 7.24], [9.3, 9.23, 3.9], [2.03, 2.17, 12.44], [8.04, 12.35, 2.32], [7.19, 10.0, 2.75], [3.29, 2.37, 6.33], [10.52, 10.36, 5.73], [0.21, 11.07, 1.81], [6.44, 1.27, 3.47], [12.08, 4.97, 10.74], [10.91, 0.0, 6.27], [0.36, 2.55, 10.48], [10.05, 0.37, 0.66], [2.22, 11.72, 0.46], [0.5, 7.19, 12.17], [9.89, 10.74, 10.31], [2.73, 11.38, 8.11], [2.84, 2.58, 10.18], [7.02, 4.39, 0.81], [4.08, 0.66, 12.19], [12.51, 5.64, 6.32], [10.63, 8.51, 9.63], [8.74, 3.93, 5.97], [1.88, 9.87, 9.8], [8.79, 1.86, 4.67], [6.42, 9.79, 0.46], [4.37, 3.45, 4.21], [1.83, 3.81, 1.8], [9.17, 11.22, 7.87], [6.84, 12.28, 7.43], [8.35, 6.66, 9.88], [9.9, 7.57, 2.18], [3.87, 1.04, 4.2], [4.99, 8.8, 2.48], [5.58, 10.82, 9.03], [7.56, 1.93, 9.92], [11.88, 8.66, 1.35], [9.4, 5.2, 1.59], [0.95, 6.9, 4.52], [12.07, 8.08, 6.59], [10.14, 3.88, 3.56], [4.26, 3.56, 8.43], [12.48, 0.26, 0.21], [1.57, 9.5, 6.83], [3.31, 5.9, 8.98], [2.24, 11.17, 3.48], [12.26, 1.22, 8.21], [7.78, 12.12, 9.65], [2.15, 1.26, 8.06], [2.07, 6.76, 6.71], [10.99, 3.13, 9.28], [4.55, 7.83, 0.29], [12.29, 2.92, 3.17], [2.82, 7.84, 11.02], [6.63, 7.41, 8.01], [7.75, 6.11, 6.24], [4.92, 5.35, 0.39]], "Y": [[6.06, 2.15, 6.04], [12.03, 10.77, 8.17], [4.59, 5.54, 6.32], [2.29, 5.02, 11.79], [4.87, 0.76, 9.09], [8.89, 4.04, 11.32], [3.12, 8.65, 4.66], [5.4, 3.2, 11.17], [2.14, 8.93, 1.26], [12.37, 5.93, 2.13], [7.21, 7.18, 1.23], [1.22, 0.05, 5.75], [9.05, 1.48, 7.67], [1.71, 4.04, 4.71], [4.02, 8.63, 8.14], [3.7, 6.0, 2.7], [7.6, 9.35, 10.44], [12.38, 9.46, 4.05], [7.08, 4.65, 3.77], [6.57, 8.28, 4.87], [4.27, 10.38, 11.41], [10.97, 0.16, 3.35], [4.53, 11.49, 5.89], [10.35, 6.99, 11.94], [5.53, 6.62, 10.6], [10.5, 0.75, 10.6], [8.6, 2.38, 1.82], [8.07, 11.66, 5.06], [1.63, 0.06, 10.52], [7.17, 4.47, 8.36], [1.68, 1.07, 2.4], [9.17, 8.51, 7.28], [0.72, 7.4, 9.15], [1.29, 3.98, 8.25], [10.46, 5.61, 8.28], [4.71, 2.63, 1.61], [7.1, 0.08, 12.25], [4.88, 11.68, 2.24], [11.9, 3.05, 0.38], [9.45, 10.22, 1.08], [12.37, 10.09, 11.68], [10.19, 6.48, 4.74], [11.39, 2.84, 5.89]]}}, "density": {"method": "The volume that VASP's r²SCAN gave after the learned potential's quench.", "known_error": "Against 31 measured amorphous metals it was 3% high on average, and its root-mean-square error in a change was 9%.", "g_per_cm3": 6.14}, "resistivity": {"method": "Calculated by the Kubo–Greenwood formula, in r²SCAN without spin, by our plane-wave PAW DFT code, at 500 eV on a shifted 3×3×3 mesh. The formula's delta function is broadened to a half-width of 0.1 eV at 1/e of its height. The conductivity is averaged over the axes. The structure is VASP's relaxed one, with no thermal motion, so the temperature enters only by the Fermi function. Spin–orbit coupling, localisation beyond the cell, and a real sample's impurities, voids and surfaces are left out.", "known_error": "It narrowly missed our bar on 93 measured amorphous metals with under 40% of Mn, Fe and Co. It was about 10% low on average, and the root-mean-square error of the logarithm was 26% (32% among films), against 53% for one constant. By a split made afterwards, the 71 that are based on transition metals give 21% against 28%, with 83% of clearly different pairs in the right order, where our bar is 85%. All ten that measure over 300 µΩ cm came out at 0.4 to 0.7 of that. Only one of the 93 held nitrogen, and none was a boride or phosphide of an early transition metal.", "at_300_k_microohm_cm": 161.0, "at_other_broadenings_microohm_cm": {"0.05 eV": 164.0, "0.2 eV": 159.0, "0.4 eV": 160.0}, "notes_on_the_results": {"cautions": ["Among the checked alloys that were calculated at 100 to 200 µΩ cm, one constant did as well as this method (22%), so a small difference from another such alloy may not be real."]}}, "density_of_states": {"method": "Our sums over the same levels, in r²SCAN without spin, by our plane-wave PAW DFT code, each broadened by exp(−x²/s²) with s = 0.15 eV, and counting both spins.", "known_error": "It wasn't checked against measurements. A measured Sommerfeld coefficient is larger than the bare one, by the electrons' coupling to vibrations and spins.", "at_the_fermi_level_per_ev_and_atom": 0.71}, "run_times": ["r²SCAN ground state and Kubo–Greenwood sums in our DFT code (100 atoms): 383 s on 16 vCPUs (AMD EPYC)."]}